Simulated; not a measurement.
{"formula": "Ca2Al3", "space_group": "Fdd2", "property": "relaxed structure and formation energy", "method": {"name": "r²SCAN", "program": "dft", "known_error": "On alloys and other crystals with few anions or none in our tests, it missed measured formation enthalpies by 0.05 eV per atom and volumes by 1.5% on average. Its competing phases and elements may have used any of our builds. Put on one zero, their energies agreed within 0.13 meV per atom in nine of ten, but about one magnetic run in fifty ended in another state."}, "notes": ["A learned potential took the relaxation's first steps, and DFT finished it. No distortion of lower symmetry was looked for, except any that an order of spins or orbitals brings, so the crystal may be unstable against one.", "The hull is built from a list of measured and predicted phases of these elements, in the same method. Most of those were relaxed by a learned potential and then loosely by DFT, which in a few left the potential's cell as it was.", "The states at the Fermi level are averaged over about 0.1 eV.", "A label such as Al1 counts that element's sites, in the structure's order.", "The formation energy is relative to fcc Ca and fcc Al.", "Our list of phases has no other structure of this formula, so none was compared."], "values": {"formation_energy_eV_per_atom": -0.279, "energy_above_hull_meV_per_atom": 55, "cohesive_energy_eV_per_atom": 3.27, "band_gap_eV": 0.0, "states_at_fermi_level_per_eV_per_atom": 0.46, "unenhanced_sommerfeld_coefficient_mJ_per_K2_per_mol_of_atoms": 1.09, "density_g_per_cm3": 2.19, "volume_Å3_per_atom": 24.47, "magnetic_order": "none", "dimensions_of_bonding": 3, "is_polar": true, "nearest_neighbours_Å": {"Al–Al": 2.66, "Ca–Al": 3.13}, "neighbours": {"Ca": "10 Al at 3.13 to 3.69 Å and 5 Ca (1 at 3.78, 2 at 3.79 and 2 at 3.80 Å)", "Al1": "4 Al (2 at 2.66 and 2 at 2.71 Å) and 6 Ca (2 at 3.42, 2 at 3.48 and 2 at 3.58 Å)", "Al2": "4 Al (1 at 2.66, 1 at 2.71 and 2 at 2.95 Å) and 6 Ca at 3.13 to 3.31 Å"}, "lowest_mixture_of_other_formulas": [{"formula": "Ca4Al5", "space_group": "P6_3/mmc", "share_of_atoms": 0.6, "formation_energy_eV_per_atom": -0.315, "structure_is_by_analogy": true}, {"formula": "CaAl2", "space_group": "Fd-3m", "share_of_atoms": 0.4, "formation_energy_eV_per_atom": -0.363, "structure_is_from": "the Materials Project"}], "energy_above_that_mixture_meV_per_atom": 55}, "structure": {"cell": {"a": 10.094, "b": 15.92, "c": 6.091}, "sites": [["Ca", "16b", 0.0798, 0.2005, 0], ["Al", "8a", 0, 0, 0.2295], ["Al", "16b", 0.0765, 0.1243, 0.5061]], "relaxed_in": "r²SCAN", "before_relaxation": {"source": "a calculated one from the Alexandria database", "space_group": "Fdd2", "cell": {"a": 10.08, "b": 15.927, "c": 6.105}, "sites": [["Ca", "16b", 0.079, 0.2, 0], ["Al", "8a", 0, 0, 0.2195], ["Al", "16b", 0.0751, 0.1236, 0.506]]}}, "notes_on_the_results": {"notes": ["The relaxed crystal is itself among the listed phases, one from Alexandria.", "No lower state came from starting with parallel or opposed spins. The first, coarse run had moments, which died in the relaxation."]}, "run_times": {"relaxation_and_ground_state": ["The learned potential PET-MAD, first guess at the structure, which DFT may not use (10 atoms): 15 s on 4 vCPUs (Intel Xeon).", "r²SCAN single point, 8 runs: from 6 s (10 atoms, 144 k-points, light settings) to 42 s (20 atoms, 72 k-points, spin-polarised, light settings) on 4 vCPUs, summing to 3.2 min.", "r²SCAN single point (10 atoms, 384 k-points): 3 s on one H100 GPU.", "r²SCAN single point, 2 runs (10 atoms, 135 k-points, light settings): 3 s and 8 s (spin-polarised) on 16 vCPUs (AMD EPYC).", "r²SCAN relaxation (10 atoms, 189 k-points, spin-polarised, 4 steps): 30 s on 16 vCPUs (Intel Xeon).", "r²SCAN single point with band energies (10 atoms, 192 k-points, bands at 183 k-points): 34 s on 4 vCPUs (AMD EPYC 9R45).", "Together these used 27 vCPU-minutes and 3 s of an H100."]}}